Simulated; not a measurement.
{"formula": "SrLa2Al2O7", "space_group": "I4/mmm", "property": "point defect", "of": {"defect": "Mg on Al's site"}, "method": {"name": "r²SCAN supercell at one k-point, searched from several starting structures in PBEsol, corrected for its size, and set against HSE06's band edges", "program": "VASP 6.6.1, with our DFT code for the band edges and the permittivity, and pydefect 0.10.1 for the correction", "known_error": "Twenty-four acceptors' levels were 0.26 eV from measured ones on average, and mostly too deep, and localised holes were up to 0.8 eV too deep; formation energies were 0.5 eV off for Schottky and Frenkel pairs, nearly all in halides, and a like calculation of neutral oxygen vacancies was 0.8 eV off."}, "notes": ["Charges from +1 to −1 were calculated, in a supercell of 108 atoms whose images lie 11.3 Å apart. There, at one mean-value k-point, away from Γ, VASP relaxed ten defect structures with PBEsol, and then, with r²SCAN, the best at each charge that the defect held. A relaxation stops, often at its first step in the second functional, once it is predicted to gain under 4 meV more in the first or 8 meV in the second, and that gain is counted. One that runs out of steps may have up to 50 meV left. The size correction (after Kumagai and Oba) uses a static permittivity of 20 to 26 by axis.", "The remaining notes are on the crystal's structure and ground state.", "The gap in r²SCAN is typically 20 to 30% too narrow, by our tests."], "caution": "Some of these results are doubtful; see the notes after them.", "structure": {"cell": {"a": 3.751, "c": 20.582}, "sites": [["Sr", "2a", 0, 0, 0], ["La", "4e", 0, 0, 0.1801], ["Al", "4e", 0, 0, 0.4107], ["O", "2b", 0, 0, 0.5], ["O", "4e", 0, 0, 0.2992], ["O", "8g", 0, 0.5, 0.099]], "relaxed_in": "r²SCAN", "starting_structure": "a calculated one from the Materials Project"}, "values": {"host_band_gap_eV": 4.38, "stable_charges": [0, -1], "further_charges_may_be_stable": true, "transition_levels": [{"charges": "0/-1", "above_valence_band_eV": 0.9, "below_conduction_band_eV": 3.48, "kind": "hole localised at the defect"}], "formation_energy_with_fermi_level_at_valence_band_top_eV": {"+1": 1.69, "0": 1.0, "-1": 1.9}, "formation_energy_with_fermi_level_in_mid_gap_eV": -0.29, "growth_for_these_energies": {"favours_the_defect": "most", "chemical_potentials_from_elements_at_0_K_eV": {"Mg": -4.85, "Al": -7.23}, "in_equilibrium_with": ["the phases into which the crystal would decompose, in its place", "O₂ gas at 1000 K and 1 bar", "solid LaAlO₃ from the Materials Project", "solid La₂O₃ from the Materials Project", "solid MgO from the Materials Project"]}, "unpaired_electrons": {"0": 1, "-1": 0}, "capture_of_a_carrier": {"charge_before": 0, "captures": "electron", "zero_phonon_line_eV": 3.48, "relaxation_energy_eV": 1.09, "mean_phonon_energy_meV": 58, "huang_rhys_factor": 18.6, "classical_barrier_to_nonradiative_capture_eV": 1.31, "emission_peak_if_radiative_eV": 2.39, "emission_width_at_300_K_eV": 0.66}}, "ground_state": {"method": "r²SCAN", "program": "our DFT code", "energy_above_hull_meV_per_atom": 8, "magnetic_order": "none"}, "notes_on_the_results": {"notes": ["Aligned by the mean electrostatic potential, HSE06's valence-band top lies 0.78 eV below r²SCAN's, and its conduction-band bottom 0.28 eV above r²SCAN's, whose gap is 3.31 eV with the supercell's settings. Unless it is said below, a deep level stays put while those edges move, so its depth changes by that edge's shift.", "At the level (0/−1) the hole is localised on a single O (one with 1 Al, 1 Mg and 4 Sr neighbours). Its energy is taken from the orbital that it empties, in the distorted cell with that orbital filled, since r²SCAN would spread it out, and moves with the valence-band top from r²SCAN to HSE06. It isn't known whether the defect can turn positive, since no starting structure put a second hole into the first one's distortion.", "At a charge of −1, it has 6 O at 1.97 to 2.33 Å, where Al had 6 O at 1.84 to 2.29 Å. At a charge of 0 the defect has the localised hole. 69% of its orbital is on one O, with 15% in all on two more O nearby. The first O's bond to Al, of 1.80 Å, lengthens by 0.09 Å, its bond to Mg, of 1.97 Å, lengthens by 0.11 Å, and its 4 bonds to Sr, of 2.62 Å, lengthen by 0.08 Å.", "At a charge of +1 it or the atoms near it can rearrange, but the best such structure that was found misses being stable by 0.69 eV where it comes nearest: it has 6 O at 1.89 to 2.02 Å, where Al had 5 O at 1.84 to 1.89 Å, and lies 0.4 Å off the site, and one O atom has moved 1.1 Å off its site, and two O have formed a bond of 1.54 Å.", "These energies put the crystal 8 meV per atom above its competing phases of other formulas, which is within the functional's error, so it is taken as level with them, which narrows the chemical potentials' range or fixes them.", "At a charge of 0 the defect can capture an electron from the conduction-band bottom, which frees 3.48 eV. The atoms then move, by 2.2 amu^½ Å in mass-weighted distance, and give 1.09 eV to phonons, so the emission peaks at 2.39 eV. Of that relaxation, 0.34 eV is the correction for the cell's size, mostly for the ions' polarisation beyond it. The motion and its forces are only those within the cell. By the forces that set off that motion, the phonons' mean energy is 58 meV, and so the Huang–Rhys factor is 19. That makes the band 0.59 eV wide at half its height in the cold, and 0.66 eV at 300 K. The two states' parabolas cross 1.3 eV up, which is the classical barrier to capture without light. Any error in HSE06's gap passes into these energies. Stiff modes rule the phonons' mean energy, so the Huang–Rhys factor is a lower bound. In our tests in GaN, this method's emission peaks were 0.15 to 0.9 eV too low.", "Much of the conduction-band bottom lies on La, whose 4f levels r²SCAN misplaces, so the defect's levels are less sure than usual. Not every starting structure settled in the search for a distortion that traps a hole at a charge of −1, so a lower state at a charge of 0 may have been missed.", "By this method a hole also traps itself in the perfect crystal, by 0.51 eV, so no more than the rest of its depth binds it to the defect.", "O₂ is taken as no richer than at 1000 K and 1 bar, and all else is at 0 K. With the Fermi level less than 2.48 eV below the conduction-band bottom its energy is below zero, so it would form until it had pushed the Fermi level back.", "Only the nearest neighbours are listed, so longer bonds may be left out. HSE06 often makes so wide a gap too narrow, by a few tenths of an eV or, in the widest, by over 2 eV, so levels may lie further from one edge or both than is given, and one just inside the true gap may be missed. The edges' error also passes into the formation energies of charged states, and of those with a shallow or localised carrier."]}, "run_times": {"this_property": ["Our DFT code, r²SCAN single point (12 atoms, 72 k-points): 7 s on 4 vCPUs (Intel Xeon Platinum 8488C).", "Our DFT code, HSE06 single point with band energies (12 atoms, 49 k-points, bands at 4 k-points): 49 s on 16 vCPUs (AMD EPYC).", "Our DFT code, r²SCAN single point with band energies (12 atoms, 144 k-points, bands at 4 k-points): 8 s on 4 vCPUs (Intel Xeon).", "Our DFT code, r²SCAN DFPT Γ-point phonons, permittivity and Born charges with their ground state (12 atoms, 72 k-points, further k-points of its own for the field's response): 82 s on 4 vCPUs (Intel Xeon Platinum 8124M).", "pydefect, finite-size charge corrections, 16 runs: 2 to 4 s each on 4 vCPUs, summing to 47 s.", "Its runs, timed or not, include those on the perfect crystal, and any on an element, but not those behind its hull of competing phases."]}}